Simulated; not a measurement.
{"formula": "U4Os7Ge6", "space_group": "Im-3m", "property": "magnetic ground state among collinear orders", "method": {"name": "r²SCAN", "program": "dft", "known_error": "On compounds of Ce, Yb and the actinides in our tests, it told rightly whether a magnet has a net moment or is an antiferromagnet in 29 of 41, and gave moments to 30 of 43 that have no magnetic order. Its competing phases and elements may have used any of our builds. Put on one zero, their energies agreed within 0.13 meV per atom in nine of ten, but about one magnetic run in fifty ended in another state."}, "notes": ["The moments are spins alone, and a site's is that within a sphere whose radius is about 0.4 of its atom's shortest bond.", "A label such as Os1 counts that element's sites, in the structure's order.", "The values with spin–orbit coupling rest on a further run, with no atom moved and the spins started along c. All the others leave it out. A small change in an actinide's spin doesn't show that the coupling matters little.", "The polarisation is averaged over about 0.1 eV.", "A partly filled 5f shell has several states in r²SCAN, and a calculation can end in one that is up to 0.1 eV per atom above the lowest, with another gap and another ranking of the magnetic orders. In our tests, r²SCAN's volumes for metals with moments on uranium ran from 4% too small to 7% too large.", "The moments on uranium are the spins alone, without the orbital moment, which opposes the spin and is usually as large or larger. The real moments on uranium, and their order, may be quite different, and in many such metals they vanish.", "The fillings of the 5f orbitals in these states weren't compared, so some of the difference between them may not be a coupling of the spins.", "DFT can miss strong correlation in the 5f bands of uranium, so the real states at the Fermi level may be quite different.", "r²SCAN can give a metal moments that are too large, or that the real one lacks, and can choose the wrong order."], "caution": "Some of these results are doubtful; see the notes after them.", "values": {"magnetic_order": "ferromagnetic", "kind_of_order_is_decided_in_this_method": true, "net_moment_μB_per_formula_unit": 7.33, "magnetisation_T": 0.29, "site_moments_μB": {"U": 1.82, "Os1": 0.21, "Os2": -0.2}, "spin_polarisation_at_fermi_level_percent": 63, "with_spin_orbit": {"sizes_of_spin_moments_μB": {"U": 1.54, "Os": 0.17}, "net_spin_moment_μB_per_formula_unit": 6.18}, "without_it_on_the_same_k_points": {"sizes_of_spin_moments_μB": {"U": 1.83, "Os": 0.2}, "net_spin_moment_μB_per_formula_unit": 7.5}, "list_of_orders": [{"order": "parallel spins", "energy_meV_per_magnetic_atom": 0}, {"order": "spins opposed in all of the U–U pairs at 4.17 Å and none at 5.90 Å", "energy_meV_per_magnetic_atom": 32}, {"order": "spins opposed in 1/6 of the U–U pairs at 4.17 Å and 1/3 at 5.90 Å", "energy_meV_per_magnetic_atom": 36}, {"order": "spins opposed in 1/3 of the U–U pairs at 4.17 Å and half at 5.90 Å", "energy_meV_per_magnetic_atom": 51}]}, "structure": {"cell": {"a": 8.348}, "sites": [["U", "8c", 0.25, 0.25, 0.25], ["Os", "2a", 0, 0, 0], ["Os", "12d", 0.25, 0, 0.5], ["Ge", "12e", 0.3102, 0, 0]], "relaxed_in": "r²SCAN", "starting_structure": "a calculated one from the Materials Project"}, "ground_state": {"method": "r²SCAN", "program": "dft", "energy_above_hull_meV_per_atom": 0}, "notes_on_the_results": {"notes": ["By their coarse meshes of k-points, the list's energies can be several meV off.", "This is the lowest state found from seven collinear starts. The list's distances and energies, per U, are from rougher runs with fewer k-points, on the structure relaxed from parallel spins. With the full k-points, and relaxed only where that promised a gain, the best other state lies 33 meV per U higher. The list leaves out further states, from +56 up."]}}